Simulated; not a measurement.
{"formula": "RbHg3Br7", "space_group": "C2/m", "property": "effective masses", "method": {"name": "r²SCAN+rVV10 without spin–orbit coupling or phonons, as the bare bands' conductivity masses, averaged over each edge's carriers at 300 K", "program": "The DFT code and BoltzTraP2 26.3.1", "known_error": "In our tests against HSE06 with spin–orbit coupling, r²SCAN's mean masses were 8% off for the electrons of 12 semiconductors and 13% off for the holes of nine, which were mostly too light."}, "notes": ["By the lengths of its bonds it only just counts as layered, so the mass within its layers needn't be that of separate sheets.", "A carrier's mass is the harmonic mean over directions.", "The distance to the next band is the least at one k-point, among the states within 0.1 eV of the edge.", "Spin–orbit coupling on its heavy atoms can change the masses markedly.", "Coordinates of k are in the reciprocal axes of the conventional cell.", "The remaining notes are on the crystal's structure and ground state.", "The gap of a halide in r²SCAN+rVV10 is typically 25 to 35% too narrow, by our tests."], "structure": {"cell": {"a": 9.218, "b": 11.412, "c": 6.67, "beta": 95.72}, "sites": [["Rb", "2a", 0, 0, 0], ["Hg", "2b", 0, 0.5, 0], ["Hg", "4h", 0, 0.2627, 0.5], ["Br", "2c", 0, 0, 0.5], ["Br", "4i", 0.3432, 0, 0.2802], ["Br", "8j", 0.1615, 0.2838, 0.2221]], "relaxed_in": "r²SCAN+rVV10", "starting_structure": "a calculated one from the Alexandria database"}, "values": {"electron_mass_mₑ": 0.41, "electron_masses_by_direction_mₑ": {"at 14° from [10−1]": 0.22, "along b": 0.65, "at 4° from [101]": 0.85}, "electron_mass_within_layers_mₑ": 0.35, "electron_density_of_states_mass_mₑ": 0.48, "effective_density_of_conduction_states_at_300_K_per_cm3": 8.3e+18, "conduction_bottom_at": "Γ", "distance_to_the_next_conduction_band_eV": 1.11, "hole_mass_mₑ": 1.7, "hole_masses_by_direction_mₑ": {"along b": 1.0, "at 7° from [10−1]": 1.5, "at 26° from [101]": 6.7}, "hole_mass_within_layers_mₑ": 2.4, "hole_density_of_states_mass_mₑ": 4.2, "effective_density_of_valence_states_at_300_K_per_cm3": 2.1e+20, "valence_top_at": "zone-boundary point k = (0.5, 0.5, 0)", "distance_to_the_next_valence_band_eV": 0.06}, "ground_state": {"method": "r²SCAN+rVV10", "program": "dft", "energy_above_hull_meV_per_atom": 24, "magnetic_order": "none"}, "run_times": {"this_property": ["r²SCAN+rVV10 single point with band energies, 6 runs (11 atoms, 24 k-points): from 12 s (bands at 260 k-points) to 20 s (bands at 289 k-points) on 16 vCPUs, summing to 92 s.", "BoltzTraP2, band interpolation and Boltzmann transport (11 atoms, 6 bands, 812 irreducible k-points): 26 s on 4 vCPUs (AMD EPYC).", "Together these used 26 vCPU-minutes."]}}